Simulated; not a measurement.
{"formula": "Cs4B9S9", "space_group": "P-1", "property": "electronic permittivity and Born charges", "method": {"name": "HSE06 perturbation theory, with the ions held, on the structure from r²SCAN", "program": "dft", "known_error": "In our tests of HSE06 on 19 crystals without moments, the electronic permittivity was typically 2% from the measured one, and at worst 35% too low."}, "notes": ["The indices and the reflectance, at normal incidence, hold well below the gap and above the vibrations, and the polarisability is by Clausius and Mossotti's relation. A single permittivity is a mean over directions, and the single index and the reflectance follow from the mean electronic permittivity. The principal indices are listed lowest first, and the birefringence is their spread.", "Tensors have x along a and y in the plane of a and b, and a Born tensor is that of the atom at its site's listed position, with a row for each direction of the field. An element's sites are numbered in the structure's order.", "The structure's stability wasn't tested in HSE06.", "The remaining notes are on the crystal's structure and ground state.", "The gap in r²SCAN is typically 20 to 30% too narrow, by our tests."], "caution": "Some of these results are doubtful; see the notes after them.", "values": {"electronic_permittivity": 3.29, "refractive_index": 1.82, "principal_refractive_indices": [1.773, 1.831, 1.841], "birefringence": 0.068, "reflectance_below_the_gap": 0.084, "electronic_polarisability_Å3_per_formula_unit": 56.3, "electronic_permittivity_tensor": [[3.22, 0.03, 0.11], [0.03, 3.35, -0.01], [0.11, -0.01, 3.31]], "born_charges_e": [{"site": "Cs1", "mean": 1.28, "tensor": [[1.21, -0.07, -0.01], [-0.19, 1.3, -0.22], [-0.11, -0.23, 1.32]]}, {"site": "Cs2", "mean": 1.27, "tensor": [[1.29, -0.03, -0.02], [0.08, 1.44, 0.23], [0, 0.1, 1.08]]}, {"site": "Cs3", "mean": 1.47, "tensor": [[1.61, 0.2, -0.04], [0.07, 1.54, 0.03], [-0.06, 0.03, 1.25]]}, {"site": "Cs4", "mean": 1.35, "tensor": [[1.25, -0.11, 0.1], [0, 1.2, 0.03], [0.22, 0.17, 1.61]]}, {"site": "B1", "mean": 0.25, "tensor": [[-0.18, -0.08, -0.09], [-0.21, 0.28, 0.58], [-0.25, 0.53, 0.64]]}, {"site": "B2", "mean": 0.1, "tensor": [[-0.26, 0.32, -0.05], [0.01, 0.71, -0.21], [0.02, -0.39, -0.15]]}, {"site": "B3", "mean": 0.1, "tensor": [[0.02, -0.24, 0.65], [-0.16, -0.11, -0.34], [0.3, -0.24, 0.38]]}, {"site": "B4", "mean": 0.25, "tensor": [[0.19, 0.43, -0.28], [0.61, 0.44, -0.47], [-0.3, -0.34, 0.12]]}, {"site": "B5", "mean": 0.24, "tensor": [[0.76, -0.31, 0.34], [-0.37, 0, -0.12], [0.53, -0.16, -0.04]]}, {"site": "B6", "mean": 0.09, "tensor": [[-0.2, 0.11, 0.14], [0.3, 0.22, 0.47], [0.4, 0.49, 0.26]]}, {"site": "B7", "mean": 1.23, "tensor": [[1.11, 0.29, -0.1], [0.34, 0.87, 1.34], [0, 1.39, 1.71]]}, {"site": "B8", "mean": 1.21, "tensor": [[1.01, 0.34, -0.73], [0.34, 2.23, -0.67], [-0.73, -0.75, 0.4]]}, {"site": "B9", "mean": 1.25, "tensor": [[1.88, -0.63, 0.64], [-0.69, 0.13, -0.66], [0.64, -0.62, 1.74]]}, {"site": "S1", "mean": -0.93, "tensor": [[-1.08, -0.29, -0.15], [-0.42, -0.79, -0.46], [-0.32, -0.5, -0.91]]}, {"site": "S2", "mean": -0.82, "tensor": [[-0.91, -0.22, 0.31], [-0.41, -0.9, 0.31], [0.34, 0.21, -0.66]]}, {"site": "S3", "mean": -0.86, "tensor": [[-1.32, 0.24, -0.09], [0.32, -0.55, 0.1], [-0.32, 0.17, -0.72]]}, {"site": "S4", "mean": -1.61, "tensor": [[-1.05, -0.07, -0.1], [-0.14, -1.68, -0.76], [-0.19, -0.78, -2.1]]}, {"site": "S5", "mean": -0.9, "tensor": [[-0.67, 0, 0.16], [0.19, -1.57, 0.14], [0.11, 0.28, -0.45]]}, {"site": "S6", "mean": -0.86, "tensor": [[-0.78, 0.07, 0.17], [0.18, -0.73, -0.46], [0.32, -0.4, -1.08]]}, {"site": "S7", "mean": -0.93, "tensor": [[-0.81, 0.15, -0.29], [0.11, -0.52, 0.32], [-0.07, 0.26, -1.46]]}, {"site": "S8", "mean": -1.57, "tensor": [[-1.2, -0.47, 0.2], [-0.45, -2.25, 0.43], [0.23, 0.55, -1.28]]}, {"site": "S9", "mean": -1.59, "tensor": [[-1.85, 0.38, -0.76], [0.48, -1.27, 0.37], [-0.73, 0.21, -1.65]]}]}, "structure": {"cell": {"a": 10.432, "b": 10.465, "c": 10.966, "alpha": 103.44, "beta": 92.16, "gamma": 109.7}, "sites": [["Cs", "2i", 0.0108, 0.1492, 0.3786], ["Cs", "2i", 0.3706, 0.1137, 0.13], ["Cs", "2i", 0.3821, 0.3156, 0.7594], ["Cs", "2i", 0.3787, 0.7445, 0.5297], ["B", "2i", 0.024, 0.3787, 0.8772], ["B", "2i", 0.0315, 0.6618, 0.98], ["B", "2i", 0.0413, 0.4906, 0.1456], ["B", "2i", 0.1332, 0.5615, 0.9179], ["B", "2i", 0.1395, 0.454, 0.0222], ["B", "2i", 0.1414, 0.628, 0.0843], ["B", "2i", 0.1793, 0.8522, 0.3007], ["B", "2i", 0.2302, 0.8237, 0.8565], ["B", "2i", 0.2574, 0.4288, 0.2501], ["S", "2i", 0.0107, 0.232, 0.7362], ["S", "2i", 0.0851, 0.8353, 0.9433], ["S", "2i", 0.1079, 0.4749, 0.2985], ["S", "2i", 0.2577, -0.0007, 0.4314], ["S", "2i", 0.2688, 0.6593, 0.8333], ["S", "2i", 0.2823, 0.776, 0.1935], ["S", "2i", 0.2864, 0.4115, 0.0812], ["S", "2i", 0.3296, 0.9651, 0.7981], ["S", "2i", 0.3697, 0.4067, 0.3607]], "relaxed_in": "r²SCAN", "starting_structure": "a measured one from the Crystallography Open Database"}, "ground_state": {"method": "r²SCAN", "program": "dft", "energy_above_hull_meV_per_atom": 0, "magnetic_order": "none"}, "notes_on_the_results": {"notes": ["Those differ slightly, which adds to the error of any difference between the runs, and can by itself fail a check.", "The field's k-mesh was a little too coarse. So HSE06's response is corrected by two thirds of the change that r²SCAN shows from that mesh to a converged one, since HSE06's electronic permittivity changed by about that share in our tests. Uncorrected, the mean electronic permittivity is 3.27."]}, "run_times": {"this_property": ["HSE06 single point (44 atoms, 4 k-points): 41 s on 16 vCPUs (Intel Xeon).", "HSE06 DFPT permittivity and Born charges with their ground state (44 atoms, 4 k-points): 24 min on 32 vCPUs (Intel Xeon).", "r²SCAN DFPT permittivity and Born charges with their ground state (44 atoms, 4 k-points): 3.7 min on 16 vCPUs (Intel Xeon).", "r²SCAN DFPT permittivity and Born charges with their ground state (44 atoms, 12 k-points, further k-points of its own for the field's response): 93 s on 16 vCPUs (Intel Xeon).", "Together these used 15 vCPU-hours."]}}